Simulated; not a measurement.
{"formula": "Pb4FeSb6S14", "space_group": "P2_1/c", "property": "a calculation that gave no result", "of": "relaxed structure and ground state", "method": {"name": "BEEF-vdW", "program": "VASP 6.6.1", "in_general": "The crystal is relaxed with density functional theory in VASP, a plane-wave PAW code, using BEEF-vdW, a nonlocal van der Waals functional that was trained on molecules, solids and surfaces, with spin. DFT starts from a learned potential's guess (PET-MAD or PET-OMat) where that lies near the starting structure, and from the starting structure too where the guess goes far. A few collinear magnetic orders are tried wherever a moment survives, and the relaxation keeps the starting symmetry unless such an order lowers it. All this is at 0 K, for perfectly ordered crystals, without zero-point energy, spin–orbit coupling or a Hubbard U. VASP gives the energies, forces and stresses, and our own optimiser moves the atoms and the cell, with the stress corrected for the finite cutoff."}, "notes": ["Its times may leave out other runs that it had begun."], "structure": {"relaxed_in": null, "starting_structure": "a measured one from the Crystallography Open Database", "before_relaxation": {"space_group": "P2_1/c", "cell": {"a": 4.024, "b": 19.074, "c": 15.737, "beta": 91.89}, "sites": [["Pb", "4e", 0.0362, 0.1406, 0.1823], ["Pb", "4e", 0.0585, 0.2398, 0.4253], ["Fe", "2a", 0, 0, 0], ["Sb", "4e", 0.3814, 0.6591, 0.87], ["Sb", "4e", 0.3819, 0.5488, 0.1042], ["Sb", "4e", 0.4109, 0.0633, 0.8198], ["S", "4e", 0.0126, 0.6063, 0.5812], ["S", "4e", 0.031, 0.0038, 0.2859], ["S", "4e", 0.0452, 0.1021, 0.503], ["S", "4e", 0.077, 0.2036, 0.7243], ["S", "4e", 0.4301, 0.7309, 0.4479], ["S", "4e", 0.4492, 0.6591, 0.1826], ["S", "4e", 0.4767, 0.5437, 0.4042]]}}, "notes_on_the_results": {"notes": ["It was stopped before it finished."]}, "run_times": {"this_calculation": ["The learned potential PET-OMat, first guess at the structure, which DFT may not use (50 atoms): 16 s on 4 vCPUs (AMD EPYC).", "VASP, BEEF-vdW single point, 7 runs (50 atoms): from 12 min (8 k-points, light settings) to 99 min (32 k-points, spin-polarised) on 32 vCPUs, summing to 5.0 h.", "The learned potential PET-OMat, finite-difference Hessian to precondition DFT's relaxation, 5 runs (50 atoms): 16 to 22 s each on 4 vCPUs (AMD EPYC), summing to 92 s.", "VASP, BEEF-vdW relaxation, unfinished (50 atoms, 10 k-points, spin-polarised): 10 h on 32 vCPUs (Intel Xeon).", "VASP, BEEF-vdW relaxation, 4 runs (50 atoms, spin-polarised): from 3.0 h (6 k-points, 8 steps) to 5.8 h (16 k-points, 3 steps) on 32 vCPUs (AMD EPYC), summing to 17 h.", "VASP, BEEF-vdW single point with band energies, unfinished (50 atoms, 16 k-points, spin-polarised): 10 h on 32 vCPUs (AMD EPYC).", "Together these used 1353 vCPU-hours."]}}